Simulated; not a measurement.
{"property": "migration barrier of a dopant or an impurity", "host": "SiGe", "host_structure": "ordered zinc-blende", "guest": "W", "defect": "interstitial W", "charge": 0, "unpaired_electrons": 0, "choice_of_charge": "A rough first look in r²SCAN tried the charges +2, +1 and 0. This one was taken as the lowest of those over part of the gap. It needn't be the stable one at a given Fermi level.", "definition": "The highest point of the lowest path that was found on which the guest can travel without end in at least one direction, counted from the defect's lowest form (a form is a relaxed local minimum), at a fixed charge and spin. As for diffusion in equilibrium, the path needn't pass through that form, though a guest that starts there has to get out of it first. The guest may take a host atom's site while that atom stays beside it (within 3.3 Å for the lowest form, unless the path has a lower one, and about 4.7 Å on the way, or 0.3 Å more in the larger cell). It leaves out the energy to form the defect, and any trapping at others.", "method": "Plane-wave PAW DFT in our DFT code, on the host's r²SCAN lattice, with the supercell fixed and all atoms free. Forms were relaxed from many starts and joined by climbing-image elastic bands, in r²SCAN at 420 eV, in 64 sites with 2×2×2 k-points. The search then went on from its low forms and hops in 216 sites with one mean-value k-point. In all it took 195 relaxations and 118 bands in r²SCAN. r²SCAN's barrier is from single points on the deciding structures, at 520 eV with 2×2×2 k-points. HSE06's adds to each of those the change from r²SCAN to HSE06 in the 64-site cell, where both relaxed the forms and the bands. HSE06 had no search of its own. The barrier has no spin polarisation. Single points at 420 eV, with the searches' k-points, then tested the lowest form and the highest saddle against r²SCAN's triplet and, if that lay under 2.5 eV above, against a start with opposite spins. Warnings about magnetism can come from those. There is no zero-point, thermal, spin–orbit or added dispersion term.", "known_errors": "Against measured barriers of interstitials, r²SCAN missed 13 in covalent semiconductors, mostly silicon, by 0.11 eV on average (at worst 0.75 too low); 5 of H, Li and He in TiO₂, SnO₂ and In₂O₃ by 0.42 eV on average (at worst 1.15 too low); and 10 loosely measured ones, most in nitrides, by 0.43 eV on average (at worst 1.15 too low). HSE06 did about as well. None was of a halogen or in HfO₂, ZrO₂ or Al₂O₃, and a measured barrier can include trapping or be along a harder direction. The search can miss a lower form or path. A second one, with other random starts and twice the effort, moved 3 of 97 barriers by over 0.1 eV. VASP, on the same structures, came within 0.02 eV of 18 r²SCAN barriers of closed-shell defects in hosts with a gap, on average, and 0.11 at worst.", "doubts": ["Some of these results are doubtful; see the notes after them."], "migration_barrier_eV": {"r2SCAN": 2.58, "HSE06": 2.62}, "r2SCAN_barrier_is_for_travel": "in all three dimensions", "directions": {"about": "These are r²SCAN's as relaxed, and those by extent count from form A. Directions and planes are in the conventional cell, and stand for their equivalents, which together may span more dimensions than one path does. All but the lowest had a lighter search, and so are upper bounds.", "r2SCAN_barriers_by_extent_of_travel_eV": {"in all three dimensions": 2.58}}, "path": {"about": "Structures and energies here are r²SCAN's as relaxed, before the final single points, and energies count from form A. A letter stands for all of a form's copies by symmetry, and a hop may be taken either way. Up to five of the lowest forms are listed, with those on the path. Other atoms than those named may lie well off their sites.", "forms": {"A": {"r2SCAN_energy_eV": 0.0, "is": "W between the sites. Nearest to the guest are 4 Si at 2.44 to 2.45 Å and 6 Ge at 2.82 to 2.83 Å."}, "B": {"r2SCAN_energy_eV": 0.92, "is": "W between the sites. Nearest to the guest are 4 Ge at 2.51 to 2.53 Å and 6 Si at 2.78 to 2.79 Å."}, "C": {"r2SCAN_energy_eV": 1.56, "is": "W between the sites. Nearest to the guest are 3 Ge at 2.51 Å, 3 Si at 2.59 to 2.65 Å and 3 Si at 2.93 to 2.98 Å."}, "D": {"r2SCAN_energy_eV": 1.74, "is": "W on a site of Ge, with a displaced Ge atom 2.5 Å from it. Nearest to the guest are 4 Si at 2.41 to 2.43 Å and 1 Ge at 2.54 Å."}, "E": {"r2SCAN_energy_eV": 1.75, "is": "W on a site of Ge, with a displaced Ge atom 2.4 Å from it. Nearest to the guest are 1 Ge at 2.36 Å and 4 Si at 2.42 to 2.44 Å."}}, "hops": [{"hop": 1, "between": ["B", "A"], "largest_moves": "W by 2.4 Å", "r2SCAN_energies_along_it_eV": [0.92, 0.92, 1.85, 2.31, 2.58, 1.13, 0.0], "is_the_highest": true, "its_moments_or_occupations_change_on_the_way": true}], "a_sequence_of_hops_that_repeats": [1, 1], "at_the_highest_saddle": "Nearest to the guest are 3 Si at 2.38 to 2.47 Å and 3 Ge at 2.46 to 2.53 Å."}, "other_spins_with_energies_over_this_lowest_form": [{"unpaired_electrons": 2, "lowest_form_eV": {"r2SCAN": 0.68, "HSE06": 0.74}, "top_of_its_path_eV": {"r2SCAN": 2.16, "HSE06": 2.18}}, {"unpaired_electrons": 4, "lowest_form_eV": {"r2SCAN_in_the_smaller_cell": 1.32}, "top_of_its_path_eV": {"r2SCAN_in_the_smaller_cell": 2.2}}], "r2SCAN_as_relaxed_by_sites_in_the_supercell_eV": {"64": 2.58, "216": 2.58, "64, for the larger cell's form and saddle": 2.59}, "structures": {"about": "The cells are the host's r²SCAN ones. The atoms are those within 4.5 Å of the guest, in Å from it, as r²SCAN relaxed them. The saddle needn't lie beside the lowest form.", "space_group": "F-43m (216)", "conventional_cell_ang": [[5.545, 0.0, 0.0], [0.0, 5.545, 0.0], [0.0, 0.0, 5.545]], "supercell_ang": [[0.0, 0.0, 16.635], [16.635, 0.0, 0.0], [0.0, 16.635, 0.0]], "lowest_form": ["W 0.00 0.00 0.00", "Si -1.41 -1.41 1.41", "Si 1.42 1.42 1.41", "Si 1.42 -1.41 -1.42", "Si -1.41 1.42 -1.42", "Ge 0.00 0.00 2.82", "Ge -2.83 0.00 0.00", "Ge 0.00 -2.83 0.00", "Ge 0.00 2.83 0.00", "Ge 2.83 0.00 0.00", "Ge 0.00 0.00 -2.83"], "highest_saddle": ["W 0.00 0.00 0.00", "Si -0.75 -2.13 0.76", "Ge 0.49 2.36 -0.49", "Si 2.19 0.79 0.85", "Si -0.85 0.79 -2.19", "Ge -2.38 -0.48 -0.72", "Ge 0.72 -0.48 2.38", "Si 1.90 -1.89 -1.90", "Ge 3.46 -0.57 -0.60", "Ge 0.60 -0.57 -3.46", "Ge 0.62 -3.46 -0.62", "Si -3.61 0.90 0.79", "Si -0.79 0.90 3.61", "Ge -2.18 2.24 2.18", "Si -0.86 3.76 0.86"]}, "notes_on_the_results": {"doubts": ["At the highest saddle the closed shell isn't the lowest electronic state. With opposite spins free to part, and no net moment, a single point is lower in r²SCAN by 0.26 eV; in HSE06, on r²SCAN's structure in the smaller cell, by 0.22 eV; in HSE06, at its own highest saddle in the smaller cell, by 0.20 eV. In r²SCAN a state with two unpaired electrons is 0.41 eV lower than the closed shell. The barrier as calculated is the closed shell's, and so may be too high.", "If the spin changes on the way, to 2 unpaired electrons, the barrier in r²SCAN could be as low as 2.16 eV. The crossing between the spins wasn't calculated.", "If the spin changes on the way, to 2 unpaired electrons, the barrier in HSE06 could be as low as 2.18 eV. The crossing between the spins wasn't calculated.", "If the spin changes on the way, to 4 unpaired electrons, the barrier in r²SCAN in the smaller cell could be as low as 2.20 eV. The crossing between the spins wasn't calculated."]}, "warnings_in_any_run_including_those_set_aside": {"cutoff_below_recommended": "The cutoff of 420 eV is below the recommended 500 eV.", "changed_orbitals": "An atom's p, d or f electrons moved to other orbitals or atoms between two SCF runs.", "neb_electronic_states": "The barrier may be based on energies from two different electronic states.", "neb_end_point": "The last end point has a residual force of 0.0856 eV/Å, so the barrier from this end point is underestimated.", "lost_moment": "An atom or the cell lost its initial magnetic moment."}, "run_times": ["a first look at one charge, with several r²SCAN relaxations side by side, in our DFT code (65 atoms): 1,280 s on 16 vCPUs (AMD EPYC).", "a stretch of the search, which is many r²SCAN relaxations and elastic bands, in our DFT code, 17 runs (65 to 217 atoms): 1,183 to 7,195 s each on 16 vCPUs (AMD EPYC).", "r²SCAN single point, in our DFT code, 12 runs (65 atoms): 23 to 169 s each on 16 vCPUs (AMD EPYC).", "r²SCAN single point, at the higher cutoff and on the finer mesh, in our DFT code, 5 runs (217 atoms): 247 to 972 s each on 16 vCPUs (AMD EPYC).", "relaxations in r²SCAN and then in HSE06, in our DFT code, 2 runs (65 atoms): 188 to 733 s each on 16 vCPUs (AMD EPYC).", "elastic bands in r²SCAN and then in HSE06, with their ends' relaxations, in our DFT code, 2 runs (65 atoms): 1,340 to 1,690 s each on 16 vCPUs (AMD EPYC).", "elastic bands in r²SCAN and then in HSE06, with their ends' relaxations, in our DFT code, 4 runs (65 atoms): 880 to 3,269 s each on 32 vCPUs (AMD EPYC, Intel Xeon).", "HSE06 single point, in our DFT code, 2 runs (65 atoms): 201 to 648 s each on 16 vCPUs (AMD EPYC).", "r²SCAN single points that test a closed shell against spin-polarised states, in our DFT code (217 atoms): 1,093 s on 16 vCPUs (AMD EPYC).", "r²SCAN and HSE06 single points that test a closed shell against spin-polarised states, in our DFT code, 2 runs (65 atoms): 1,367 to 1,434 s each on 16 vCPUs (AMD EPYC).", "a stretch of the search, which is many r²SCAN relaxations and elastic bands, in our DFT code (217 atoms): 6,175 s on 32 vCPUs (AMD EPYC)."]}